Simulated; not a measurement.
{"formula": "Ni2PdPt", "space_group": "Pmmm", "property": "Bader charges", "method": {"name": "r²SCAN, with Bader's analysis of the density", "program": "our DFT code", "known_error": "In our tests on over 100 crystals, our DFT code's and VASP's mean charges of an element differed by 0.01 e in the median, and by about 0.3 e at most, in perchlorates, where our DFT code's match a calculation with all the electrons."}, "notes": ["A Bader charge is not an oxidation state: in a salt it's usually smaller, and in an alloy it also counts how the atoms share the space.", "Our own script averages the atoms' charges, and gives any maximum of the density on a bond between two like atoms of a non-metal or metalloid to those atoms.", "Electrons between the atoms, as in an electride, count as an atom's unless the density has a maximum there.", "The values leave out spin–orbit coupling.", "The remaining notes are on the crystal's structure and ground state.", "r²SCAN can give a metal moments that are too large, or that the real one lacks, and can choose the wrong order."], "values": {"mean_charges_e": {"Ni": 0.35, "Pd": -0.22, "Pt": -0.48}, "mean_basin_volumes_Å3": {"Ni": 10.3, "Pd": 14.8, "Pt": 16.5}}, "structure": {"cell": {"a": 2.696, "b": 3.568, "c": 5.411}, "sites": [["Ni", "2q", 0, 0, 0.2532], ["Pd", "1f", 0.5, 0.5, 0], ["Pt", "1h", 0.5, 0.5, 0.5]], "relaxed_in": "r²SCAN", "starting_structure": "a calculated one from the Alexandria database"}, "ground_state": {"method": "r²SCAN", "program": "our DFT code", "energy_above_hull_meV_per_atom": 27, "magnetic_order": "ferromagnetic"}, "notes_on_the_results": {"notes": ["The remaining notes are on the crystal's structure and ground state.", "The crystal's relaxation began in space group P4/mmm with 4 atoms in the primitive cell, and didn't keep that symmetry."]}, "run_times": {"this_property": ["Our DFT code, r²SCAN single point with Bader charges (8 atoms, 840 k-points, spin-polarised): 67 s on 16 vCPUs (Intel Xeon)."]}}